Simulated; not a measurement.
{"formula": "Sc3Ru3Ge2As", "space_group": "P-62m", "property": "electric field gradients and quadrupole couplings", "method": {"name": "r²SCAN", "program": "dft", "known_error": "In our tests on 74 crystals, 83 quadrupole couplings of various elements lay typically 10% from the measured ones, and within 25% four times in five, though small ones can be far off."}, "notes": ["The gradients are for atoms at rest. Vzz is the tensor's principal value of largest size. A coupling is the size of eQVzz/h, for the isotope's tabulated quadrupole moment Q (Stone, IAEA, INDC(NDS)-0833, 2021)."], "caution": "Some of these results are doubtful; see the notes after them.", "structure": {"cell": {"a": 6.863, "c": 3.574}, "sites": [["Sc", "3f", 0.405, 0, 0], ["Ru", "3g", 0.7538, 0, 0.5], ["Ge", "2d", "1/3", "2/3", 0.5], ["As", "1a", 0, 0, 0]], "relaxed_in": "r²SCAN", "starting_structure": "a calculated one from the Open Quantum Materials Database"}, "values": {"sites": {"Sc": {"Vzz_1e21_V_per_m2": -0.74, "asymmetry": 0.69, "isotope": "45Sc", "quadrupole_coupling_size_MHz": 3.92, "highest_NQR_line_MHz": 0.797}, "Ru": {"Vzz_1e21_V_per_m2": 8.23, "asymmetry": 0.57, "isotope": "101Ru", "quadrupole_coupling_size_MHz": 91.6, "highest_NQR_line_MHz": 26.0}, "Ge": {"Vzz_1e21_V_per_m2": 3.21, "asymmetry": 0.0, "isotope": "73Ge", "quadrupole_coupling_size_MHz": 15.2, "highest_NQR_line_MHz": 2.53}, "As": {"Vzz_1e21_V_per_m2": -1.98, "asymmetry": 0.0, "Vzz_axis": "along c", "isotope": "75As", "quadrupole_coupling_size_MHz": 14.9, "highest_NQR_line_MHz": 7.46}}}, "ground_state": {"method": "r²SCAN", "program": "dft", "energy_above_hull_meV_per_atom": 76, "magnetic_order": "none"}, "notes_on_the_results": {"notes": ["By Löwdin's projections, As's p orbital along the axis of Vzz holds 1.15 electrons, and the two across it 1.20 each on average. These counts move charge from anions to cations, so they compare only between sites with like neighbours, and to about 0.03 electron. In our tests an imbalance of under 0.2 electron followed the gradient poorly.", "At Sc, Ru and Ge, a coarser mesh of k-points may change the gradient by up to a quarter, or by 0.04 × 10²¹ V/m² where it is small."]}, "run_times": {"this_property": ["r²SCAN single point with electric field gradients (9 atoms, 3,312 k-points): 19 s on 16 vCPUs (AMD EPYC).", "r²SCAN single point with electric field gradients (9 atoms, 1,800 k-points): 51 s on 4 vCPUs (Intel Xeon).", "r²SCAN single point (9 atoms, 896 k-points): 35 s on 4 vCPUs (Intel Xeon).", "Together these used 11 vCPU-minutes."]}}